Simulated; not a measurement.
{"series": "Guests at the coincidence interface of Mo(110) with Ta-terminated WC-type TaN(0001)", "what_changes": "the guest", "about": "These values are gathered from the members' own records, and the series may have further members that aren't given here. A pair of members is compared in the methods that have both. The methods disagree on it if two put it in opposite orders, each by more than any stated margin, and it's otherwise too close to tell if one is within that margin. Signs are counted likewise. A percentage is null where the mean size is within the margin. Agreement between methods doesn't show that they're right.", "quantities": [{"quantity": "segregation energy, in eV: the guest's lowest form at the interface less its lowest in the bulk, so negative where it's bound", "methods_and_checks": [{"for": ["H", "B", "C", "N", "O", "F", "Mg", "Al", "Si", "P", "S", "Cl", "Ti", "Ni", "Cu", "Zn", "Ge", "Zr", "Nb", "Ru", "Pd", "Ag", "In", "Sn", "Hf", "Ta", "W", "Re"], "about": "r²SCAN relaxations, from a learned potential's search, with the other methods as single points on those structures, scaled to their own lattices. They're at 0 K, with one guest in a small periodic cell. In our tests on 6 cases at interfaces, twice the area moved the lowest segregation energy by 0.04 eV on average (8% of the mean size, and at most 0.11 eV), and the change in the work of separation by 0.07 eV on average (8% of the mean size, and at most 0.18 eV). Harder searches on other potentials found a form over 0.05 eV lower, in the bulk or at the interface, in none of 20 random cases, and on the faces in 4 of 20. None of those tests had a compound wire or SiO2. Too few measurements could be compared to pass or fail our segregation energies at interfaces. Against the only one, a loosely measured enthalpy at Al's interface with Al₂O₃, r²SCAN bound the guest too weakly, by 57% of the measured size."}, {"for": ["Cr", "Mn", "Co"], "about": "r²SCAN relaxations, from a learned potential's search, with the other methods as single points on those structures, scaled to their own lattices. They're at 0 K, with one guest in a small periodic cell. In our tests on 6 cases at interfaces, twice the area moved the lowest segregation energy by 0.04 eV on average (8% of the mean size, and at most 0.11 eV), and the change in the work of separation by 0.07 eV on average (8% of the mean size, and at most 0.18 eV). Harder searches on other potentials found a form over 0.05 eV lower, in the bulk or at the interface, in none of 20 random cases, and on the faces in 4 of 20. None of those tests had a compound wire or SiO2. Too few measurements could be compared to pass or fail our segregation energies at interfaces. Against the only one, a loosely measured enthalpy at Al's interface with Al₂O₃, r²SCAN bound the guest too weakly, by 57% of the measured size."}], "members": [{"member": "H", "r²SCAN": -0.82, "PBEsol": -0.85, "RPBE": -0.75}, {"member": "B", "r²SCAN": -2.0, "PBEsol": -1.89, "RPBE": -1.79}, {"member": "C", "r²SCAN": -2.22, "PBEsol": -2.12, "RPBE": -1.99}, {"member": "N", "r²SCAN": -2.42, "PBEsol": -2.31, "RPBE": -2.15}, {"member": "O", "r²SCAN": -2.62, "PBEsol": -2.42, "RPBE": -2.29}, {"member": "F", "r²SCAN": -1.91, "PBEsol": -1.62, "RPBE": -1.46}, {"member": "Mg", "r²SCAN": -0.08, "PBEsol": -0.01}, {"member": "Al", "r²SCAN": -0.18, "PBEsol": -0.13, "RPBE": -0.14}, {"member": "Si", "r²SCAN": -0.39, "PBEsol": -0.35, "RPBE": -0.35}, {"member": "P", "r²SCAN": -0.63, "PBEsol": -0.58, "RPBE": -0.57}, {"member": "S", "note": "In PBEsol, at the interface, there's no value. Another form or spin state lies over 0.05 eV below r²SCAN's lowest there, in that method.", "r²SCAN": -0.8, "RPBE": -0.62}, {"member": "Cl", "r²SCAN": -0.66, "PBEsol": -0.4}, {"member": "Ti", "r²SCAN": 0.12, "PBEsol": 0.12, "RPBE": 0.12}, {"member": "Cr", "r²SCAN": -0.1, "PBEsol": -0.01, "RPBE": -0.02}, {"member": "Mn", "r²SCAN": -0.13, "RPBE": -0.13}, {"member": "Co", "PBEsol": -0.4, "RPBE": -0.36}, {"member": "Ni", "r²SCAN": -0.51, "PBEsol": -0.48, "RPBE": -0.47}, {"member": "Cu", "r²SCAN": -0.38, "PBEsol": -0.34}, {"member": "Zn", "r²SCAN": -0.3, "PBEsol": -0.26, "RPBE": -0.25}, {"member": "Ge", "r²SCAN": -0.47, "RPBE": -0.41}, {"member": "Zr", "r²SCAN": 0.07, "PBEsol": 0.08, "RPBE": 0.08}, {"member": "Nb", "r²SCAN": 0.04, "PBEsol": 0.04, "RPBE": 0.04}, {"member": "Ru", "r²SCAN": -0.6, "PBEsol": -0.58, "RPBE": -0.56}, {"member": "Pd", "r²SCAN": -0.72, "PBEsol": -0.71, "RPBE": -0.67}, {"member": "Ag", "r²SCAN": -0.54, "PBEsol": -0.52, "RPBE": -0.48}, {"member": "In", "r²SCAN": -0.4, "PBEsol": -0.36, "RPBE": -0.34}, {"member": "Sn", "r²SCAN": -0.46, "PBEsol": -0.42, "RPBE": -0.4}, {"member": "Hf", "r²SCAN": 0.09, "PBEsol": 0.1, "RPBE": 0.1}, {"member": "Ta", "r²SCAN": 0.04, "PBEsol": 0.05, "RPBE": 0.05}, {"member": "W", "r²SCAN": -0.01, "PBEsol": 0.0, "RPBE": 0.0}, {"member": "Re", "r²SCAN": -0.28, "PBEsol": -0.27, "RPBE": -0.26}]}, {"quantity": "change in the ideal work of separation, in eV for each guest, when the interface is parted into two free faces, with the guest on the face of the wire", "methods_and_checks": [{"for": ["H", "B", "C", "N", "O", "F", "Mg", "Al", "Si", "P", "S", "Cl", "Ti", "Ni", "Cu", "Zn", "Ge", "Zr", "Nb", "Ru", "Pd", "Ag", "In", "Sn", "Hf", "Ta", "W", "Re"], "about": "r²SCAN relaxations, from a learned potential's search, with the other methods as single points on those structures, scaled to their own lattices. They're at 0 K, with one guest in a small periodic cell. In our tests on 6 cases at interfaces, twice the area moved the lowest segregation energy by 0.04 eV on average (8% of the mean size, and at most 0.11 eV), and the change in the work of separation by 0.07 eV on average (8% of the mean size, and at most 0.18 eV). Harder searches on other potentials found a form over 0.05 eV lower, in the bulk or at the interface, in none of 20 random cases, and on the faces in 4 of 20. None of those tests had a compound wire or SiO2. This sort missed its lab check, of the sign of a guest's effect on adhesion. With the guest in the lowest form that counted on either face, r²SCAN (in some cases r²SCAN+rVV10) had the right sign in 12 of 13 cases where it lowers a measured adhesion, and in 6 of 11 where it raises one (3 of 11 before we found values on oxides' faces unsound, and stopped counting them). With the guest kept on the wire's face those were 9 of 13 and 9 of 11. Most of the measurements are loose, and a bare face can be far more reactive than a real one."}, {"for": ["Cr", "Mn", "Co"], "about": "r²SCAN relaxations, from a learned potential's search, with the other methods as single points on those structures, scaled to their own lattices. They're at 0 K, with one guest in a small periodic cell. In our tests on 6 cases at interfaces, twice the area moved the lowest segregation energy by 0.04 eV on average (8% of the mean size, and at most 0.11 eV), and the change in the work of separation by 0.07 eV on average (8% of the mean size, and at most 0.18 eV). Harder searches on other potentials found a form over 0.05 eV lower, in the bulk or at the interface, in none of 20 random cases, and on the faces in 4 of 20. None of those tests had a compound wire or SiO2. This sort missed its lab check, of the sign of a guest's effect on adhesion. With the guest in the lowest form that counted on either face, r²SCAN (in some cases r²SCAN+rVV10) had the right sign in 12 of 13 cases where it lowers a measured adhesion, and in 6 of 11 where it raises one (3 of 11 before we found values on oxides' faces unsound, and stopped counting them). With the guest kept on the wire's face those were 9 of 13 and 9 of 11. Most of the measurements are loose, and a bare face can be far more reactive than a real one."}], "members": [{"member": "H", "note": "In r²SCAN, on the faces, the cell without the guest is magnetic, which may be an artefact.", "r²SCAN": -0.57, "PBEsol": -0.5, "RPBE": -0.57}, {"member": "B", "note": "In r²SCAN, on the faces, the cell without the guest is magnetic, which may be an artefact.", "r²SCAN": 0.25, "PBEsol": 0.26, "RPBE": 0.27}, {"member": "C", "note": "In r²SCAN, on the faces, the cell without the guest is magnetic, which may be an artefact.", "r²SCAN": 0.62, "PBEsol": 0.67, "RPBE": 0.53}, {"member": "N", "note": "In r²SCAN, on the faces, the cell without the guest is magnetic, which may be an artefact.", "r²SCAN": -0.12, "PBEsol": -0.07, "RPBE": -0.35}, {"member": "O", "note": "In r²SCAN, on the faces, the cell without the guest is magnetic, which may be an artefact.", "r²SCAN": -1.55, "PBEsol": -1.71, "RPBE": -1.85}, {"member": "F", "note": "In r²SCAN, on the faces, the cell without the guest is magnetic, which may be an artefact.", "r²SCAN": -3.38, "PBEsol": -3.62, "RPBE": -3.66}, {"member": "Mg", "note": "In r²SCAN, on the faces, the cell without the guest is magnetic, which may be an artefact.", "r²SCAN": -1.19, "PBEsol": -1.31, "RPBE": -1.17}, {"member": "Al", "note": "In r²SCAN, on the faces, the cell without the guest is magnetic, which may be an artefact.", "r²SCAN": -0.62, "PBEsol": -0.67, "RPBE": -0.6}, {"member": "Si", "note": "In r²SCAN, on the faces, the cell without the guest is magnetic, which may be an artefact.", "r²SCAN": -0.79, "PBEsol": -0.75, "RPBE": -0.75}, {"member": "P", "note": "In r²SCAN, on the faces, the cell without the guest is magnetic, which may be an artefact.", "r²SCAN": -1.85, "PBEsol": -1.49, "RPBE": -1.79}, {"member": "S", "note": "In PBEsol, at the interface, there's no value. Another form or spin state lies over 0.05 eV below r²SCAN's lowest there, in that method. In r²SCAN, on the faces, the cell without the guest is magnetic, which may be an artefact.", "r²SCAN": -3.89, "RPBE": -3.74}, {"member": "Cl", "note": "In r²SCAN, on the faces, the cell without the guest is magnetic, which may be an artefact.", "r²SCAN": -5.64, "PBEsol": -5.33, "RPBE": -5.51}, {"member": "Ti", "note": "In r²SCAN, on the faces, the cell without the guest is magnetic, which may be an artefact.", "r²SCAN": -0.22, "PBEsol": -0.22, "RPBE": -0.2}, {"member": "Cr", "r²SCAN": -0.27, "PBEsol": 0.17, "RPBE": -0.01}, {"member": "Mn", "r²SCAN": -0.52, "RPBE": -0.36}, {"member": "Co", "note": "In r²SCAN, on the faces, the cell without the guest is magnetic, which may be an artefact.", "r²SCAN": -0.16, "PBEsol": -0.18, "RPBE": -0.22}, {"member": "Ni", "note": "In r²SCAN, on the faces, the cell without the guest is magnetic, which may be an artefact.", "PBEsol": -0.32, "RPBE": -0.36}, {"member": "Cu", "note": "In r²SCAN, on the faces, the cell without the guest is magnetic, which may be an artefact.", "r²SCAN": -0.51, "PBEsol": -0.51, "RPBE": -0.55}, {"member": "Zn", "note": "In r²SCAN, on the faces, the cell without the guest is magnetic, which may be an artefact.", "r²SCAN": -0.74, "PBEsol": -0.76, "RPBE": -0.79}, {"member": "Ge", "note": "In r²SCAN, on the faces, the cell without the guest is magnetic, which may be an artefact.", "r²SCAN": -1.21, "PBEsol": -1.16, "RPBE": -1.18}, {"member": "Zr", "note": "In r²SCAN, on the faces, the cell without the guest is magnetic, which may be an artefact.", "r²SCAN": -1.13, "PBEsol": -1.1, "RPBE": -1.01}, {"member": "Nb", "note": "In r²SCAN, on the faces, the cell without the guest is magnetic, which may be an artefact.", "r²SCAN": -0.24, "PBEsol": -0.24, "RPBE": -0.2}, {"member": "Ru", "note": "In r²SCAN, on the faces, the cell without the guest is magnetic, which may be an artefact.", "r²SCAN": -0.02, "PBEsol": 0.02, "RPBE": -0.05}, {"member": "Pd", "note": "In r²SCAN, on the faces, the cell without the guest is magnetic, which may be an artefact.", "r²SCAN": -0.64, "PBEsol": -0.5, "RPBE": -0.82}, {"member": "Ag", "note": "In r²SCAN, on the faces, the cell without the guest is magnetic, which may be an artefact.", "r²SCAN": -1.38, "PBEsol": -1.2, "RPBE": -1.62}, {"member": "In", "note": "In r²SCAN, on the faces, the cell without the guest is magnetic, which may be an artefact.", "r²SCAN": -1.84, "PBEsol": -1.86, "RPBE": -1.87}, {"member": "Sn", "note": "In r²SCAN, on the faces, the cell without the guest is magnetic, which may be an artefact.", "r²SCAN": -1.99, "PBEsol": -1.98, "RPBE": -1.96}, {"member": "Hf", "note": "In r²SCAN, on the faces, the cell without the guest is magnetic, which may be an artefact.", "r²SCAN": -0.8, "PBEsol": -0.83, "RPBE": -0.77}, {"member": "Ta", "note": "In r²SCAN, on the faces, the cell without the guest is magnetic, which may be an artefact.", "r²SCAN": -0.05, "PBEsol": -0.09, "RPBE": -0.04}, {"member": "W", "note": "In r²SCAN, on the faces, the cell without the guest is magnetic, which may be an artefact.", "r²SCAN": 0.02, "PBEsol": 0.02, "RPBE": 0.02}, {"member": "Re", "note": "In r²SCAN, on the faces, the cell without the guest is magnetic, which may be an artefact.", "r²SCAN": 0.27, "PBEsol": 0.27, "RPBE": 0.24}]}, {"quantity": "change in the ideal work of separation, in eV for each guest, when the interface is parted into two free faces, with the guest on the face of the other material", "methods_and_checks": [{"for": ["H", "B", "C", "N", "O", "F", "Mg", "Al", "Si", "P", "S", "Cl", "Ti", "Ni", "Cu", "Zn", "Ge", "Zr", "Nb", "Ru", "Pd", "Ag", "In", "Sn", "Hf", "Ta", "W", "Re"], "about": "r²SCAN relaxations, from a learned potential's search, with the other methods as single points on those structures, scaled to their own lattices. They're at 0 K, with one guest in a small periodic cell. In our tests on 6 cases at interfaces, twice the area moved the lowest segregation energy by 0.04 eV on average (8% of the mean size, and at most 0.11 eV), and the change in the work of separation by 0.07 eV on average (8% of the mean size, and at most 0.18 eV). Harder searches on other potentials found a form over 0.05 eV lower, in the bulk or at the interface, in none of 20 random cases, and on the faces in 4 of 20. None of those tests had a compound wire or SiO2. This sort missed its lab check, of the sign of a guest's effect on adhesion. With the guest in the lowest form that counted on either face, r²SCAN (in some cases r²SCAN+rVV10) had the right sign in 12 of 13 cases where it lowers a measured adhesion, and in 6 of 11 where it raises one (3 of 11 before we found values on oxides' faces unsound, and stopped counting them). With the guest kept on the wire's face those were 9 of 13 and 9 of 11. Most of the measurements are loose, and a bare face can be far more reactive than a real one."}, {"for": ["Cr", "Mn", "Co"], "about": "r²SCAN relaxations, from a learned potential's search, with the other methods as single points on those structures, scaled to their own lattices. They're at 0 K, with one guest in a small periodic cell. In our tests on 6 cases at interfaces, twice the area moved the lowest segregation energy by 0.04 eV on average (8% of the mean size, and at most 0.11 eV), and the change in the work of separation by 0.07 eV on average (8% of the mean size, and at most 0.18 eV). Harder searches on other potentials found a form over 0.05 eV lower, in the bulk or at the interface, in none of 20 random cases, and on the faces in 4 of 20. None of those tests had a compound wire or SiO2. This sort missed its lab check, of the sign of a guest's effect on adhesion. With the guest in the lowest form that counted on either face, r²SCAN (in some cases r²SCAN+rVV10) had the right sign in 12 of 13 cases where it lowers a measured adhesion, and in 6 of 11 where it raises one (3 of 11 before we found values on oxides' faces unsound, and stopped counting them). With the guest kept on the wire's face those were 9 of 13 and 9 of 11. Most of the measurements are loose, and a bare face can be far more reactive than a real one."}], "members": [{"member": "H", "note": "In r²SCAN, on the faces, the cell without the guest is magnetic, which may be an artefact.", "r²SCAN": -1.25, "PBEsol": -1.12, "RPBE": -1.2}, {"member": "B", "note": "In r²SCAN, on the faces, the cell without the guest is magnetic, which may be an artefact.", "r²SCAN": 0.04, "PBEsol": 0.42, "RPBE": 0.19}, {"member": "C", "note": "In r²SCAN, on the faces, the cell without the guest is magnetic, which may be an artefact.", "r²SCAN": 0.19, "PBEsol": 0.81, "RPBE": 0.32}, {"member": "N", "note": "In r²SCAN, on the faces, the cell without the guest is magnetic, which may be an artefact.", "r²SCAN": -1.1, "PBEsol": -0.87, "RPBE": -1.22}, {"member": "O", "note": "In r²SCAN, on the faces, the cell without the guest is magnetic, which may be an artefact.", "r²SCAN": -2.9, "PBEsol": -2.93, "RPBE": -3.07}, {"member": "F", "note": "In r²SCAN, on the faces, the cell without the guest is magnetic, which may be an artefact.", "r²SCAN": -4.38, "PBEsol": -4.51, "RPBE": -4.5}, {"member": "Mg", "note": "In r²SCAN, on the faces, the cell without the guest is magnetic, which may be an artefact.", "r²SCAN": -1.53, "PBEsol": -1.51, "RPBE": -1.42}, {"member": "Al", "note": "In r²SCAN, on the faces, the cell without the guest is magnetic, which may be an artefact.", "r²SCAN": 0.32, "PBEsol": 0.48, "RPBE": 0.34}, {"member": "Si", "note": "In r²SCAN, on the faces, the cell without the guest is magnetic, which may be an artefact.", "r²SCAN": 0.05, "PBEsol": 0.29, "RPBE": 0.01}, {"member": "P", "note": "In r²SCAN, on the faces, the cell without the guest is magnetic, which may be an artefact.", "r²SCAN": -2.12, "PBEsol": -1.66, "RPBE": -2.05}, {"member": "S", "note": "In PBEsol, at the interface, there's no value. Another form or spin state lies over 0.05 eV below r²SCAN's lowest there, in that method. In r²SCAN, on the faces, the cell without the guest is magnetic, which may be an artefact.", "r²SCAN": -4.68, "RPBE": -4.5}, {"member": "Cl", "note": "In r²SCAN, on the faces, the cell without the guest is magnetic, which may be an artefact.", "r²SCAN": -6.43, "PBEsol": -6.02, "RPBE": -6.18}, {"member": "Ti", "note": "In r²SCAN, on the faces, the cell without the guest is magnetic, which may be an artefact.", "r²SCAN": 0.38, "PBEsol": 0.96, "RPBE": 0.6}, {"member": "Cr", "PBEsol": 0.84, "RPBE": 0.21}, {"member": "Mn", "r²SCAN": -0.4, "RPBE": -0.1}, {"member": "Co", "note": "In r²SCAN, on the faces, the cell without the guest is magnetic, which may be an artefact.", "r²SCAN": -0.41}, {"member": "Ni", "note": "In r²SCAN, on the faces, the cell without the guest is magnetic, which may be an artefact.", "r²SCAN": -0.68, "PBEsol": -0.5, "RPBE": -0.76}, {"member": "Cu", "note": "In r²SCAN, on the faces, the cell without the guest is magnetic, which may be an artefact.", "r²SCAN": -0.81, "PBEsol": -0.7, "RPBE": -0.97}, {"member": "Zn", "note": "In r²SCAN, on the faces, the cell without the guest is magnetic, which may be an artefact.", "r²SCAN": -0.83, "PBEsol": -0.7, "RPBE": -0.98}, {"member": "Ge", "note": "In r²SCAN, on the faces, the cell without the guest is magnetic, which may be an artefact.", "r²SCAN": -0.78, "PBEsol": -0.54, "RPBE": -0.84}, {"member": "Zr", "note": "In r²SCAN, on the faces, the cell without the guest is magnetic, which may be an artefact.", "r²SCAN": -0.36, "PBEsol": 0.27, "RPBE": -0.05}, {"member": "Nb", "note": "In r²SCAN, on the faces, the cell without the guest is magnetic, which may be an artefact.", "r²SCAN": 0.82, "PBEsol": 1.48, "RPBE": 1.05}, {"member": "Ru", "note": "In r²SCAN, on the faces, the cell without the guest is magnetic, which may be an artefact.", "PBEsol": -0.06, "RPBE": -0.51}, {"member": "Pd", "note": "In r²SCAN, on the faces, the cell without the guest is magnetic, which may be an artefact.", "r²SCAN": -1.3, "PBEsol": -1.05, "RPBE": -1.46}, {"member": "Ag", "note": "In r²SCAN, on the faces, the cell without the guest is magnetic, which may be an artefact.", "r²SCAN": -1.83, "PBEsol": -1.6, "RPBE": -2.04}, {"member": "In", "note": "In r²SCAN, on the faces, the cell without the guest is magnetic, which may be an artefact.", "r²SCAN": -1.41, "PBEsol": -1.2, "RPBE": -1.58}, {"member": "Sn", "note": "In r²SCAN, on the faces, the cell without the guest is magnetic, which may be an artefact.", "r²SCAN": -1.4, "PBEsol": -1.19, "RPBE": -1.54}, {"member": "Hf", "note": "In r²SCAN, on the faces, the cell without the guest is magnetic, which may be an artefact.", "r²SCAN": 0.47, "PBEsol": 0.9, "RPBE": 0.56}, {"member": "Ta", "note": "In r²SCAN, on the faces, the cell without the guest is magnetic, which may be an artefact.", "r²SCAN": 1.58, "PBEsol": 2.1, "RPBE": 1.67}, {"member": "W", "note": "In r²SCAN, on the faces, the cell without the guest is magnetic, which may be an artefact.", "r²SCAN": 1.64, "PBEsol": 2.02, "RPBE": 1.54}, {"member": "Re", "note": "In r²SCAN, on the faces, the cell without the guest is magnetic, which may be an artefact.", "r²SCAN": 0.95, "PBEsol": 1.47, "RPBE": 0.89}]}]}